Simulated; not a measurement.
{"material": "amorphous Sm₀.₇Sr₀.₃O₁.₃₅ on 4H-SiC", "family": "amorphous insulators on GaN and silicon carbide", "design": {"channel": "4H-SiC", "host": "Sm", "guest": "Sr", "share": 0.3, "nitrogen": 0}, "what": "one cell of amorphous Sm₀.₇Sr₀.₃O₁.₃₅", "formula": "Sm28Sr12O54", "method": "Quenched from the melt with the learned potential PET-MAD, which also gave the vibrations, and relaxed with its cell in r²SCAN (our DFT code). The gap with vibrations is from one snapshot, so its difference from the gap at rest is noisy. A gap is at Γ. It passes over one filled level for every 20 anions, and up to as many empty ones that are spread over fewer than ten atoms. The optical permittivity is from r²SCAN in VASP.", "check_against_measurements": {"summary": "Barriers for holes were compared with 18 photoemission values from three groups, mostly of simple oxides on GaN. A change of insulator within one group's values was 0.63 eV off, against 1.03 eV for predicting no change, but among the metal oxides alone it was hardly better than predicting no change. Barriers for electrons failed the same check (1.6 eV off, no better than no change), and oxynitrides, the interface's own dipole and the other properties are unchecked.", "properties": {"barrier for holes": {"bar": "missed, with an error in a change of 0.63 eV, where 0.5 was allowed and predicting no change gives 1.03", "least_change_taken_as_resolved": "0.65 eV"}}, "failed": {"barrier for electrons": "an error in a change of 1.63 eV, against a bar of 0.50 and 1.60 for predicting no change"}}, "known_limit": "Against 12 measured cases on GaN and SiC, ten of this method's conduction edges were within about 0.8 eV, as often high as low. MgO's was about 3 eV too low, and that of an oxide of Al and Ti 1.5 eV too high. So a change in the barrier for electrons between insulators was no better than predicting none. Where our DFT code holds a lanthanide's 4f shell in the core, it uses pslibrary's PAW files with an added f projector. That projector was set by agreement with VASP, so a repeat in VASP isn't wholly independent.", "caveats": ["The learned potential treated Sm as Y. DFT has Sm with its 4f shell in the core, so the edges leave out any 4f levels.", "By our own rule, a cell is partly crystallised if its cations' strongest Bragg peak is over half a perfect crystal's. Glassy ones have 0.15 to 0.4 of it, and some lie between.", "The hybrid's gaps of these glasses can miss those of real films by about 2 eV either way. Silica's is 9.9 eV against a measured 8.9 (Afanas'ev and Stesmans, 2000), and MgO's barriers on GaN are 2.3 eV for holes and 0.1 for electrons, against a measured 1.2 and 2.8 (Supardan and colleagues, 2019)."], "quench_ps": 13.8, "partly_crystallised": true, "density_g_cm3": 6.018, "optical_permittivity_zz": 3.699, "gap_ev": {"r2scan": 3.374, "hse06": 4.325, "dielectric_dependent_pbe0": 5.229, "dielectric_dependent_pbe0_with_vibrations": 5.06}, "cations": {"Sm": {"anions_around": 5.679, "median_bond_angstrom": 2.323}, "Sr": {"anions_around": 5.417, "median_bond_angstrom": 2.497}}, "largest_force_left_ev_angstrom": 0.031, "structure_from_learned_potential": {"lattice_angstrom": [[11.653, 0.0, 0.0], [0.0, 11.653, 0.0], [0.0, 0.0, 11.653]], "sites_fractional": [["O", 0.2328, 0.3659, 0.5776], ["Sr", 0.8898, 0.0531, 0.064], ["Sr", 0.6082, 0.9735, 0.8952], ["Sm", 0.8547, 0.2668, 0.5061], ["O", 0.9919, 0.4423, 0.1039], ["Sm", 0.6155, 0.7334, 0.6409], ["Sm", 0.6201, 0.5314, 0.8732], ["Sm", 0.8117, 0.7691, 0.8813], ["O", 0.4952, 0.3835, 0.8498], ["Sr", 0.6886, 0.8293, 0.3026], ["O", 0.489, 0.8728, 0.6866], ["O", 0.5031, 0.59, 0.0135], ["Sr", 0.8567, 0.3239, 0.2175], ["Sm", 0.8692, 0.4363, 0.9583], ["Sm", 0.3888, 0.6928, 0.3806], ["O", 0.5302, 0.4401, 0.2655], ["O", 0.295, 0.6832, 0.9567], ["O", 0.7316, 0.6324, 0.7546], ["O", 0.6937, 0.4122, 0.0496], ["Sm", 0.1597, 0.5412, 0.1747], ["Sm", 0.6241, 0.2525, 0.9792], ["O", 0.9461, 0.3204, 0.6667], ["O", 0.4435, 0.1472, 0.6151], ["Sr", 0.608, 0.0121, 0.5786], ["O", 0.4793, 0.623, 0.7607], ["O", 0.4577, 0.1659, 0.0044], ["O", 0.2764, 0.0313, 0.8376], ["Sm", 0.3822, 0.0014, 0.3356], ["O", 0.9707, 0.8063, 0.7935], ["O", 0.5219, 0.6216, 0.5061], ["Sm", 0.1032, 0.2842, 0.0315], ["O", 0.998, 0.1827, 0.1809], ["O", 0.4379, 0.8832, 0.9693], ["O", 0.7891, 0.618, 0.0085], ["O", 0.0298, 0.5843, 0.3166], ["Sm", 0.3785, 0.5213, 0.6151], ["Sr", 0.3048, 0.9784, 0.616], ["O", 0.2643, 0.5941, 0.4873], ["O", 0.7488, 0.3946, 0.8139], ["O", 0.5283, 0.7167, 0.2378], ["O", 0.4383, 0.1918, 0.3188], ["Sm", 0.1161, 0.3912, 0.7308], ["Sr", 0.3796, 0.3245, 0.1687], ["O", 0.6794, 0.1568, 0.8294], ["O", 0.7107, 0.1648, 0.1254], ["Sm", 0.904, 0.6998, 0.4325], ["Sm", 0.1048, 0.9506, 0.8413], ["Sr", 0.1348, 0.7121, 0.6015], ["O", 0.9999, 0.3069, 0.3992], ["O", 0.2409, 0.5367, 0.7576], ["Sr", 0.364, 0.2114, 0.8128], ["Sm", 0.3607, 0.2545, 0.4845], ["Sm", 0.6168, 0.1633, 0.2848], ["O", 0.2134, 0.3801, 0.3007], ["Sm", 0.3083, 0.0344, 0.0302], ["O", 0.7204, 0.2821, 0.3734], ["Sm", 0.9024, 0.6343, 0.1681], ["Sm", 0.6201, 0.5559, 0.1587], ["O", 0.1799, 0.2848, 0.8593], ["O", 0.9952, 0.8326, 0.5217], ["Sm", 0.6222, 0.468, 0.4252], ["O", 0.2768, 0.6781, 0.2266], ["Sm", 0.1112, 0.4625, 0.442], ["Sm", 0.4015, 0.7513, 0.0998], ["Sr", 0.6084, 0.2976, 0.6799], ["Sm", 0.8817, 0.9196, 0.6421], ["Sm", 0.3504, 0.5109, 0.9137], ["Sm", 0.8634, 0.1915, 0.7804], ["O", 0.9854, 0.5039, 0.8259], ["O", 0.4858, 0.3865, 0.5375], ["O", 0.7255, 0.8744, 0.7409], ["O", 0.2156, 0.8233, 0.7452], ["Sm", 0.1334, 0.2045, 0.3018], ["O", 0.9236, 0.249, 0.9505], ["O", 0.746, 0.7917, 0.5075], ["Sm", 0.8556, 0.5012, 0.6831], ["O", 0.3233, 0.9207, 0.1819], ["O", 0.7946, 0.1115, 0.5967], ["O", 0.0604, 0.68, 0.0846], ["O", 0.766, 0.8986, 0.9995], ["Sm", 0.3807, 0.7882, 0.8187], ["O", 0.988, 0.5646, 0.5594], ["O", 0.1099, 0.9631, 0.0236], ["O", 0.2449, 0.1032, 0.4276], ["O", 0.9734, 0.0463, 0.7542], ["Sr", 0.1027, 0.6643, 0.8863], ["O", 0.2302, 0.181, 0.1319], ["O", 0.3503, 0.859, 0.4493], ["Sr", 0.1168, 0.8397, 0.1976], ["O", 0.7439, 0.4153, 0.5615], ["O", 0.5813, 0.9981, 0.3635], ["O", 0.8978, 0.7932, 0.2644], ["O", 0.2444, 0.4324, 0.0455], ["O", 0.7568, 0.5771, 0.2976]]}, "structure_after_r2scan": {"lattice_angstrom": [[11.75, 0.09, 0.136], [0.09, 11.789, -0.256], [0.136, -0.256, 12.21]], "sites_fractional": [["O", 0.2328, 0.3725, 0.5751], ["Sr", 0.8843, 0.0742, 0.0662], ["Sr", 0.6191, 0.9676, 0.8874], ["Sm", 0.857, 0.2514, 0.504], ["O", 0.9913, 0.4519, 0.0961], ["Sm", 0.6151, 0.7326, 0.6468], ["Sm", 0.6158, 0.5307, 0.8738], ["Sm", 0.8251, 0.7644, 0.8787], ["O", 0.4894, 0.3831, 0.8362], ["Sr", 0.6803, 0.8366, 0.3137], ["O", 0.4977, 0.88, 0.6953], ["O", 0.4934, 0.5827, 0.0204], ["Sr", 0.8957, 0.3751, 0.2587], ["Sm", 0.863, 0.4299, 0.9603], ["Sm", 0.3915, 0.7005, 0.3897], ["O", 0.5484, 0.4071, 0.2604], ["O", 0.2912, 0.6924, 0.9559], ["O", 0.73, 0.6266, 0.7566], ["O", 0.6796, 0.4206, 0.03], ["Sm", 0.1608, 0.5479, 0.1866], ["Sm", 0.6146, 0.2525, 0.9681], ["O", 0.945, 0.3061, 0.6645], ["O", 0.438, 0.1438, 0.6113], ["Sr", 0.5927, 0.0039, 0.5563], ["O", 0.4757, 0.6294, 0.7625], ["O", 0.4434, 0.1812, 0.0004], ["O", 0.2879, 0.0146, 0.8444], ["Sm", 0.3936, 0.008, 0.3255], ["O", 0.0012, 0.7785, 0.8154], ["O", 0.5217, 0.6179, 0.5066], ["Sm", 0.1034, 0.2865, 0.0313], ["O", 0.9962, 0.2056, 0.183], ["O", 0.4506, 0.8849, 0.9771], ["O", 0.7903, 0.6218, 0.0087], ["O", 0.0132, 0.5672, 0.3156], ["Sm", 0.3764, 0.526, 0.6187], ["Sr", 0.306, 0.9708, 0.6048], ["O", 0.2593, 0.6085, 0.5015], ["O", 0.7459, 0.3818, 0.8109], ["O", 0.5282, 0.7139, 0.2423], ["O", 0.4274, 0.1985, 0.3116], ["Sm", 0.1172, 0.3773, 0.7318], ["Sr", 0.3747, 0.325, 0.1653], ["O", 0.6645, 0.15, 0.8166], ["O", 0.6952, 0.1611, 0.1033], ["Sm", 0.8993, 0.6954, 0.4333], ["Sm", 0.1024, 0.9446, 0.8412], ["Sr", 0.1086, 0.6988, 0.6414], ["O", 0.0116, 0.3069, 0.4101], ["O", 0.2312, 0.5342, 0.7629], ["Sr", 0.3705, 0.1947, 0.8123], ["Sm", 0.3588, 0.2507, 0.4859], ["Sm", 0.6182, 0.1925, 0.268], ["O", 0.2122, 0.3858, 0.2979], ["Sm", 0.3098, 0.0353, 0.0302], ["O", 0.7413, 0.2891, 0.3638], ["Sm", 0.8948, 0.6454, 0.1657], ["Sm", 0.6152, 0.5459, 0.1627], ["O", 0.1918, 0.282, 0.8585], ["O", 0.9938, 0.8177, 0.5325], ["Sm", 0.6273, 0.4597, 0.4269], ["O", 0.2769, 0.6877, 0.2381], ["Sm", 0.117, 0.4684, 0.4497], ["Sm", 0.402, 0.7513, 0.1006], ["Sr", 0.6024, 0.2922, 0.6766], ["Sm", 0.8673, 0.9257, 0.6276], ["Sm", 0.3453, 0.5072, 0.9118], ["Sm", 0.8553, 0.1859, 0.7786], ["O", 0.9815, 0.4934, 0.8254], ["O", 0.4878, 0.3827, 0.5364], ["O", 0.7373, 0.8616, 0.744], ["O", 0.2227, 0.835, 0.7213], ["Sm", 0.1403, 0.2045, 0.2982], ["O", 0.9254, 0.2414, 0.9437], ["O", 0.7355, 0.8058, 0.5067], ["Sm", 0.8526, 0.4893, 0.6846], ["O", 0.3165, 0.924, 0.1805], ["O", 0.7834, 0.1013, 0.5904], ["O", 0.0631, 0.689, 0.1012], ["O", 0.7874, 0.9135, 0.9819], ["Sm", 0.375, 0.8049, 0.8216], ["O", 0.9746, 0.5606, 0.5562], ["O", 0.1118, 0.9737, 0.0237], ["O", 0.246, 0.0935, 0.4249], ["O", 0.9687, 0.0337, 0.7493], ["Sr", 0.0994, 0.6382, 0.9143], ["O", 0.2293, 0.188, 0.1308], ["O", 0.4088, 0.8771, 0.4527], ["Sr", 0.1159, 0.8578, 0.1881], ["O", 0.7398, 0.3989, 0.5637], ["O", 0.5937, 0.0224, 0.348], ["O", 0.8874, 0.7985, 0.2758], ["O", 0.2411, 0.4374, 0.0485], ["O", 0.7572, 0.5652, 0.2944]]}, "run_times": ["r²SCAN and HSE06 on the channel's crystal in our DFT code (8 atoms): 8 s on 16 vCPUs (Intel Xeon).", "melt, quench and vibrations of the glass with PET-MAD, 6 runs (94 atoms): 1,532 to 1,611 s each on 4 vCPUs (AMD EPYC).", "r²SCAN relaxation of the glass in our DFT code, 6 runs (94 atoms): 260 to 759 s each on 16 vCPUs (Intel Xeon).", "levels of the glass in our DFT code, once with HSE06 and twice with dielectric-dependent PBE0, 6 runs (94 atoms): 400 to 772 s each on 16 vCPUs (Intel Xeon).", "melt and quench of the insulator on the channel with PET-MAD, 10 runs (267 atoms): 1,070 to 1,434 s each on 16 vCPUs (AMD EPYC).", "r²SCAN relaxation of the stack in our DFT code, 10 runs (363 atoms): 288 to 901 s each on 16 vCPUs (Intel Xeon)."]}